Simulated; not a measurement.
{"formula": "PbBi2S4", "space_group": "Pnma", "property": "relaxed structure and ground state", "method": {"name": "PBE+D3", "program": "dft", "in_general": "The crystal is relaxed with density functional theory in a plane-wave PAW code, using PBE+D3, with spin. That is PBE, a GGA functional, with the D3(BJ) correction for dispersion forces. DFT starts from a learned potential's guess (PET-MAD or PET-OMat) where that lies near the starting structure, and from the starting structure too where the guess goes far. A few collinear magnetic orders are tried wherever a moment survives, and the relaxation keeps the starting symmetry unless such an order lowers it. All this is at 0 K, for perfectly ordered crystals, without zero-point energy, spin–orbit coupling or a Hubbard U.", "caveats": ["Spin–orbit coupling, which is left out, may narrow or close this gap. In our tests on 266 insulators with bismuth, pooled over methods from PBE and r²SCAN to hybrids and G₀W₀, it took 0.45 eV off the gap in the median, and up to 1.7."]}, "values": {"volume_Å3_per_atom": 24.56, "density_g_per_cm3": 7.28, "formation_energy_eV_per_atom": -0.49, "band_gap_eV": 1.08, "least_direct_gap_eV": 1.14, "magnetic_order": "none"}, "structure": {"cell": {"a": 11.673, "b": 4.067, "c": 14.486}, "sites": [["Pb", "4c", 0.2508, 0.25, 0.1521], ["Bi", "4c", 0.0657, 0.25, 0.8913], ["Bi", "4c", 0.1038, 0.25, 0.4023], ["S", "4c", 0.017, 0.25, 0.2144], ["S", "4c", 0.0551, 0.25, 0.5916], ["S", "4c", 0.2631, 0.25, 0.7997], ["S", "4c", 0.3359, 0.25, 0.5128]], "relaxed_in": "PBE+D3", "starting_structure": "a measured one from the Crystallography Open Database", "before_relaxation": {"space_group": "Pnma", "cell": {"a": 11.802, "b": 4.076, "c": 14.569}, "sites": [["Pb", "4c", 0.2467, 0.25, 0.1526], ["Bi", "4c", 0.0681, 0.25, 0.8906], ["Bi", "4c", 0.1019, 0.25, 0.4053], ["S", "4c", 0.0174, 0.25, 0.2117], ["S", "4c", 0.0532, 0.25, 0.5931], ["S", "4c", 0.2587, 0.25, 0.7972], ["S", "4c", 0.3356, 0.25, 0.5161]]}}, "measured": ["Measured at an unlisted temperature: a = 11.802 Å, b = 4.076 Å and c = 14.569 Å (Olsen et al., Physics and Chemistry of Minerals, 2007; COD 9010916). The relaxed volume is 1.9% smaller. In the measured cell, the relaxed fractional coordinates put every atom within 0.07 Å of its measured place."], "notes_on_the_results": {"notes": ["Relaxed PbBi₂S₄: space group Pnma, 28 atoms in the primitive cell, 24.56 Å³ per atom, 7.28 g/cm³", "Neighbours: Pb has 7 S at 2.87 to 3.17 Å [1 more S at 3.66 Å]. Bi1 has 6 S at 2.66 to 3.02 Å [BiS₆ octahedron, uneven bonds, angles 87 to 97°]. Bi2 has 7 S at 2.75 to 3.15 Å. S1 has 3 Bi (2 at 2.72 and 1 at 2.90 Å) and 1 Pb at 2.87 Å. S2 has 3 Bi (2 at 2.75 and 1 at 2.80 Å) and 2 Pb at 3.17 Å. S3 has 3 Bi (1 at 2.66 and 2 at 2.96 Å) and 2 Pb at 2.96 Å. S4 has 4 Bi (2 at 2.92, 1 at 3.02 and 1 at 3.15 Å) and 2 Pb at 3.04 Å.", "DFT ends in this structure both from the starting structure and from a learned potential's guess.", "Formation energy: −0.490 eV per atom, from fcc Pb (space group Fm-3m), rhombohedral Bi (space group R-3m) and orthorhombic S₈ (space group Fddd).", "Magnetism: no moments survive from a start with parallel spins.", "Band gap (PBE+D3): 1.08 eV, indirect, from a point near k = (0.02, 0.23, 0.49) to a point near k = (0.41, 0, 0). The least direct gap is 1.14 eV, at a point near k = (0.39, 0, 0). Spin–orbit coupling, which is left out, may narrow or close this gap. In our tests on 266 insulators with bismuth, pooled over methods from PBE and r²SCAN to hybrids and G₀W₀, it took 0.45 eV off the gap in the median, and up to 1.7. Here k is in the reciprocal axes of the conventional cell."]}, "run_times": {"this_calculation": ["The learned potential PET-MAD, first guess at the structure, which DFT may not use (28 atoms): 10 s on 4 vCPUs (AMD EPYC).", "PBE+D3 single point, 3 runs (28 atoms): from 74 s (56 k-points) to 86 s (12 k-points, spin-polarised) on 4 vCPUs (Intel Xeon), summing to 4.1 min.", "PBE+D3 relaxation, 2 runs (28 atoms, 12 k-points): 54 s (5 steps) and 1.7 min (9 steps) on 4 vCPUs (Intel Xeon).", "PBE+D3 single point with band energies, 4 runs (28 atoms, 12 k-points): from 11 s (bands at 35 k-points) to 31 s (bands at 39 k-points) on 16 vCPUs, summing to 75 s.", "s-dftd3, D3 dispersion energies at several volumes (28 atoms): 1 s on 4 vCPUs (Intel Xeon).", "Together these used 47 vCPU-minutes."]}}